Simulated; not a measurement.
{"formula": "LiMnGe2O6", "space_group": "C2/c", "property": "electric field gradients and quadrupole couplings", "method": {"name": "r²SCAN+U (U = 1.7 eV on Mn)", "program": "dft", "known_error": "In our tests on 74 crystals, none a known magnet or with a U, 83 quadrupole couplings lay typically 10% from the measured ones, but small ones can be far off, and in four salts with nearly degenerate d orbitals Fe's Mössbauer splittings were mostly 1.6 to 3 times too large."}, "notes": ["The gradients are for atoms at rest. Vzz is the tensor's principal value of largest size. A coupling is the size of eQVzz/h, for the isotope's tabulated quadrupole moment Q (Stone, IAEA, INDC(NDS)-0833, 2021). A site's number counts its element's sites in the structure's order.", "The gradients are those of the magnetic state, whose order, uneven filling of the orbitals or slight distortion can give a site a gradient or an asymmetry that the structure's symmetry forbids. Where it makes a site's atoms differ, the largest is given. An NQR line leaves out the hyperfine field of that order, which would split it.", "The remaining notes are on the crystal's structure and ground state.", "In our tests on oxides, the gap in r²SCAN with a U missed measured ones by 0.5 eV on average, and was about as often too wide as too narrow.", "r²SCAN+U can choose the wrong magnetic order, or give one to a crystal that really has none."], "caution": "Some of these results are doubtful; see the notes after them.", "structure": {"cell": {"a": 9.919, "b": 8.434, "c": 5.666, "beta": 108.06}, "sites": [["Li", "4e", 0, 0.2205, 0.25], ["Mn", "4e", 0, 0.5817, 0.25], ["Ge", "8f", 0.2062, 0.0916, 0.7392], ["O", "8f", 0.1084, 0.4071, 0.1678], ["O", "8f", 0.1335, 0.0261, 0.4273], ["O", "8f", 0.1417, 0.2822, 0.7141]], "relaxed_in": "r²SCAN+U (U = 1.7 eV on Mn)", "starting_structure": "a calculated one from the Alexandria database"}, "values": {"sites": {"Li": {"Vzz_1e21_V_per_m2": 0.162, "asymmetry": 0.96, "isotope": "7Li", "quadrupole_coupling_size_MHz": 0.157, "highest_NQR_line_MHz": 0.09}, "Mn": {"Vzz_1e21_V_per_m2": 2.01, "asymmetry": 0.84, "Vzz_axis": "along b", "isotope": "55Mn", "quadrupole_coupling_size_MHz": 16.0, "highest_NQR_line_MHz": 4.36}, "Ge": {"Vzz_1e21_V_per_m2": -5.29, "asymmetry": 0.66, "isotope": "73Ge", "quadrupole_coupling_size_MHz": 25.0, "highest_NQR_line_MHz": 4.02}, "O1": {"Vzz_1e21_V_per_m2": 8.99, "asymmetry": 0.52, "isotope": "17O", "quadrupole_coupling_size_MHz": 5.57, "highest_NQR_line_MHz": 1.59}, "O2": {"Vzz_1e21_V_per_m2": 11.6, "asymmetry": 0.61, "isotope": "17O", "quadrupole_coupling_size_MHz": 7.2, "highest_NQR_line_MHz": 2.03}, "O3": {"Vzz_1e21_V_per_m2": 10.8, "asymmetry": 0.2, "isotope": "17O", "quadrupole_coupling_size_MHz": 6.68, "highest_NQR_line_MHz": 1.99}}}, "ground_state": {"method": "r²SCAN+U", "program": "dft", "energy_above_hull_meV_per_atom": 26, "magnetic_order": "antiferromagnetic"}, "notes_on_the_results": {"notes": ["By Löwdin's projections, Mn's d orbitals hold 4.99 electrons, and dxy + dx²−y² − (dxz + dyz)/2 − dz² is +0.22, with z along the axis of Vzz. These counts move charge from anions to cations, so they compare only between sites with like neighbours, and to about 0.03 electron. A positive imbalance makes Vzz more positive, but uneven p orbitals, which aren't counted, often outweigh it.", "Where the asymmetry is near 1, Vzz's sign and axis say little.", "The remaining notes are on the crystal's structure and ground state.", "The electrons with a U may settle in several states, and this is the lowest that a search found in this cell."]}, "run_times": {"this_property": ["r²SCAN+U single point with electric field gradients (20 atoms, 175 k-points, spin-polarised): 43 s on 16 vCPUs (Intel Xeon).", "r²SCAN+U single point (20 atoms, 175 k-points, spin-polarised): 49 s on 16 vCPUs (Intel Xeon).", "Together these used 25 vCPU-minutes."]}}